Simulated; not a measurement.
{"what": "the O 1s and Si 2p XPS lines at a defect", "defect": "a dangling bond on Si, backed by three O", "passivant": "O", "place": "3.1 Å into the amorphous SiO₂ from interface 1, Si(001) under SiO₂", "stack": "SiO₂ on Si(001)", "series": ["XPS lines: one dangling bond's passivants (at H139, a dangling bond on Si, backed by three O) in a stack of SiO₂ on Si(001), by the passivant"], "model": "The clean cell has 258 atoms and is 12.2 × 12.2 Å in the plane. It repeats 18 Å of Si and 12 Å of amorphous SiO₂, with no vacuum. In the plane the Si has r²SCAN's lattice constant (a = 5.444 Å). The film is one small, fully bonded network of about 2.3 g/cm³, which stands in for the glass. The channel's atoms with one, two and three bonds to O number 2, 6 and 2 at interface 1, and 4, 5 and 2 at interface 2. The cell is one of 48 networks that were annealed by switching bonds under a model of springs, with six H atoms on chosen sorts of site. The learned potential PET-MAD relaxed the lowest, and r²SCAN chose among eight for a low energy, a clean gap, a small field in the channel and a usual density. The cell was aged until 47 anneals and pushes with PET-MAD proposed nothing that r²SCAN put 0.01 eV lower. r²SCAN then relaxed its atoms and its period. A real interface has many local structures, and this is only one.", "method": "XPS binding energies by ΔSCF in VASP 6.6.1, with plane waves to 420 eV and PAW potentials, in the screened hybrid HSE06, the meta-GGA r²SCAN and the GGA PBEsol, each self-consistent. A binding energy is the total energy with one core electron taken from one atom, less the ground state's, with the atoms held. The valence electrons relax about the hole. The hole is spherical and has no spin, and the other core electrons are frozen, so there are no multiplets, spin–orbit splittings, satellites or widths. The structures were relaxed beforehand in our DFT code's HSE06. The runs have the one k-point (¼, ¼, ¼). The electron leaves the cell, and the hole's periodic images are removed by this study's own solution of Komsa and Pasquarello's model, with the layers' calculated optical permittivities. That leaves a lone hole at its nearest interface, with the thick layer on each side going on for ever, and with any layer of under 8.5 Å between them as it is. No layer has free carriers. The defect has the lowest form that a search found near its site, from starts that were built by rule or proposed by learned potentials. It's named as it was built, and its bonds show what it became. Only a few of the added and near atoms have a hole. Most near ones were picked for a bond to an added atom or for the largest change of their potential in our DFT code, so they aren't typical. Each charge has the spin that a search for lower electronic states found in our DFT code, and keeps it with the hole. Of the charges that stayed at the defect, those given are up to three that HSE06 has lowest as the Fermi level crosses the gap of Si, with the one at its top, and the neutral one of a bare O vacancy. None under −4 was tried, and those over +4 only for some impurities and added protons. The defect's own images are removed by that model too, with static permittivities, and its cell is lined up with the clean stack at the far atoms. The PAW files are H, O and Si_GW. VASP's warning from BRMIX comes once, as a charged cell's run starts from neutral atoms' densities, and is harmless there. Where mixing didn't settle, a run went on by direct minimisation, and any error from FEXCP is that first try's.", "known_errors": "Against measurements, this study's HSE06 values (r²SCAN's at metals) were off on average by 0.32 eV (28.4%) in 55 shifts of atoms at interfaces or defects (with the right sign in 50 of the 51 of 0.3 eV or more), 0.33 eV (12.1%) in 16 shifts between layers (with the right sign in 16 of the 16 of 0.3 eV or more) and 0.42 eV (42% of a typical shift of 1 eV) in 38 lines counted from another element's or from a metal's Fermi level. Our marks are 25% with nine right signs in ten for each of the first two groups, and 0.5 eV for the third. By those, the first misses. Without GeO₂'s values, whose miss led us to change Ge's PAW file, the first group was 0.29 eV (26.6%) off, and the first misses. 49 more measured values have no calculated one. A measured peak's assignment to a bonding is itself often inferred, and some were measured on another shell, as Ga's and Ge's 3d. Of the shifts in the first two groups, O's 12 were 0.50 eV (32.1%) off; Si's 36 were 0.20 eV (10.8%) off. As a test of the frozen core, HSE06's shifts between gas molecules were set against all-electron ΔSCF in PySCF: O 1s was, on average over 15 shifts, 0.02 eV (1%) off; Si 2p was, on average over 5 shifts, 0.26 eV (12%) too large. In r²SCAN, a cell of twice the area moved six shifts in three clean stacks by up to 0.04 eV (4% of a shift of 1 eV), and a 4 × 4 mesh of k-points by up to 0.01. A shift between two layers includes this model's interface dipole. Its error can only be judged from the band offsets, which have the functional's own error too. In our DFT code's HSE06 its barrier for holes from Si into amorphous SiO₂, as a mean over its interfaces, is 0.74 eV (17%) under the median of 4 laboratories' measurements. Over this study's defects the size checks average 0.02, 0.03 and 0.07 eV at charges 0, ±1 and ±2 (about 9, 3 and 6% of the initial-state changes), though far-reaching forms have none. At ±3 and ±4, where few have one, the correction for the defect's images averages 0.4 eV (25%). No higher charge has one, so those are the least sure. ", "notes": ["With the defect in charge −1, the stack's own bond O140–H141 has broken."], "conventions": "A shift is positive where the binding energy is higher, and counts from a layer's mean line in the clean stack: O 1s from that of the amorphous SiO₂ and Si 2p from that of the Si. A mean line is that of the layer's regular inner atoms, with their mean initial state and the mean screening of up to three of them. A shift's initial-state part is that of the core's Kohn–Sham level in the ground state, and its final-state part is the rest, which comes from how the hole is screened. Each binding energy is calculated as a difference from the same line in a gas, and put on an absolute scale by the measured O 1s at 539.9 eV in H₂O (as given in Huang, J. Chem. Theory Comput., 20, 7990, 2024) and Si 2p at 107.3 eV in SiH₄ (as given in Ozaki, arXiv:1607.05544, 2016). A shift uses no measured value. The valence edge of Si is its bulk's, at the layer's middle in the clean stack, in each functional's own bands, and a crystal's includes spin–orbit coupling. Its distance from this cell's last filled level is our DFT code's, with r²SCAN's for PBEsol. A measurement from the Fermi level is higher by that level's height over the edge. An IAO charge is an atom's charge in our DFT code's intrinsic atomic orbitals, in HSE06, without the hole. Atoms keep their numbers in the clean stack. A depth counts from the plane that divides two layers, which an interface's own atoms can lie on either side of. Both interfaces are Si(001) under SiO₂. Added atoms follow the last. A change is an atom's binding energy with the defect, less its own in the clean stack. Places in Å count from the defect's centre, with z across the layers.", "mean_lines_of_the_clean_stack": [{"line": "Si 2p", "layer": "Si", "inner_atoms": 90, "of_which_a_hole_counts_in_the_mean": 1, "shift_eV": "the zero", "Si 2p binding energy from the valence edge of Si, eV": {"HSE06": 99.15, "r²SCAN": 99.29, "PBEsol": 99.62}, "standard_deviation_of_their_initial_state_shifts_in_PBEsol_eV": 0.07, "slope_of_the_layer's_initial_state_shifts_along_z_in_PBEsol_eV_per_nm": 0.03, "part of the line that is screening by the other layers, in the continuum model, eV": 0.02}, {"line": "Si 2p", "layer": "amorphous SiO₂", "inner_atoms": 23, "of_which_a_hole_counts_in_the_mean": 3, "shift_eV": {"HSE06": 4.09, "r²SCAN": 4.21, "PBEsol": 3.82}, "Si 2p binding energy from the valence edge of Si, eV": {"HSE06": 103.24, "r²SCAN": 103.5, "PBEsol": 103.43}, "standard_deviation_of_their_initial_state_shifts_in_PBEsol_eV": 0.13, "slope_of_the_layer's_initial_state_shifts_along_z_in_PBEsol_eV_per_nm": 0.11, "part of the line that is screening by the other layers, in the continuum model, eV": -0.22}, {"line": "O 1s", "layer": "amorphous SiO₂", "inner_atoms": 42, "of_which_a_hole_counts_in_the_mean": 3, "shift_eV": "the zero", "O 1s binding energy from the valence edge of Si, eV": {"HSE06": 532.3, "r²SCAN": 532.63, "PBEsol": 532.79}, "standard_deviation_of_their_initial_state_shifts_in_PBEsol_eV": 0.1, "slope_of_the_layer's_initial_state_shifts_along_z_in_PBEsol_eV_per_nm": 0.11, "part of the line that is screening by the other layers, in the continuum model, eV": -0.22}], "the_same_atoms_in_the_clean_stack": [{"atom": "Si138", "place": "3.1 Å into the amorphous SiO₂ from interface 1", "bonds_angstrom": {"H139": 1.46, "O241": 1.616, "O177": 1.62, "O176": 1.642}, "iao_charge": 1.56, "Si 2p shift, eV": {"HSE06": 3.31, "r²SCAN": 3.43, "PBEsol": 3.08}, "parts_of_PBEsol's_shift_eV": {"initial_state": 0.91, "final_state": 2.17}}, {"atom": "O140", "place": "3.8 Å into the amorphous SiO₂ from interface 1", "bonds_angstrom": {"H141": 0.96, "Si165": 1.611}, "bond_angles_degrees": [115], "iao_charge": -0.85, "O 1s shift, eV": {"HSE06": -0.11, "r²SCAN": -0.13, "PBEsol": -0.18}, "parts_of_PBEsol's_shift_eV": {"initial_state": -0.42, "final_state": 0.24}}], "with_the_defect": [{"charge": "−1", "net_spin_moment_mu_B": 0, "Fermi levels at which our DFT code's HSE06 has it lowest of the charges that stayed at the defect, in eV over the valence edge of Si where that layer comes nearest, in a gap of 1.13 eV": [0.0, 1.13], "place": "3.0 Å into the amorphous SiO₂ from interface 1", "new_bonds_angstrom": {"Si138–O259": 1.57, "H141–O259": 1.05}, "broken_bonds_angstrom": {"O140–H141": 1.46}, "atoms_with_a_hole": [{"atom": "O259", "which": "added", "place": "2.8 Å into the amorphous SiO₂ from interface 1", "bonds_angstrom": {"H141": 1.047, "Si138": 1.574}, "bond_angles_degrees": [119], "iao_charge": -0.89, "O 1s shift, eV": {"HSE06": -2.5, "r²SCAN": -2.49, "PBEsol": -2.4}, "parts_of_PBEsol's_shift_eV": {"initial_state": -2.31, "final_state": -0.09}}, {"atom": "Si138", "which": "bonded to the added O", "place": "3.2 Å into the amorphous SiO₂ from interface 1", "bonds_angstrom": {"O259": 1.574, "O241": 1.619, "O177": 1.639, "O176": 1.658}, "iao_charge": 1.82, "Si 2p shift, eV": {"HSE06": 2.5, "r²SCAN": 2.62, "PBEsol": 2.29}, "parts_of_PBEsol's_shift_eV": {"initial_state": 0.06, "final_state": 2.23}, "change_eV": {"HSE06": -0.81, "r²SCAN": -0.81, "PBEsol": -0.79}, "parts_of_PBEsol's_change_eV": {"initial_state": -0.85, "final_state": 0.06}}, {"atom": "O140", "which": "2.9 Å from the defect's centre", "place": "3.7 Å into the amorphous SiO₂ from interface 1", "bonds_angstrom": {"Si165": 1.546}, "iao_charge": -0.99, "O 1s shift, eV": {"HSE06": -4.27, "r²SCAN": -4.21, "PBEsol": -4.03}, "parts_of_PBEsol's_shift_eV": {"initial_state": -3.48, "final_state": -0.55}, "change_eV": {"HSE06": -4.16, "r²SCAN": -4.08, "PBEsol": -3.86}, "parts_of_PBEsol's_change_eV": {"initial_state": -3.05, "final_state": -0.81}}], "near_atoms_angstrom": {"Si138": [0.68, 0.37, 0.17], "O259": [-0.68, -0.37, -0.17], "H141": [-0.84, -1.33, 0.2], "O241": [1.77, -0.64, 0.8], "O176": [1.37, 1.08, -1.16], "O177": [0.54, 1.59, 1.25], "O140": [-0.97, -2.68, 0.74], "Si167": [2.53, -1.7, 1.72], "Si148": [1.74, 2.55, -1.72], "Si157": [1.52, 2.37, 2.25], "O182": [-0.48, -0.08, -3.67], "O183": [0.26, -2.51, -2.83], "O256": [-1.56, 2.06, -2.8], "O247": [-2.04, 3.22, -0.52], "O207": [0.37, 3.47, -1.73], "O208": [3.06, 2.33, 1.7], "O258": [1.44, 1.69, 3.73], "Si165": [-2.02, -3.81, 0.68], "O232": [2.79, 3.31, -0.76]}, "PBEsol's initial-state changes of the near atoms' lines, with no hole, eV": {"Si138 2p": -0.85, "O241 1s": -0.96, "O176 1s": -0.7, "O177 1s": -0.79, "O140 1s": -3.05, "Si167 2p": -0.77, "Si148 2p": -0.47, "Si157 2p": -0.6, "O182 1s": -0.37, "O183 1s": -0.5, "O256 1s": -0.39, "O247 1s": -0.46, "O207 1s": -0.43, "O208 1s": -0.54, "O258 1s": -0.53, "Si165 2p": -1.72, "O232 1s": -0.41}}], "agreement_of_the_functionals_on_the_changes": {"margin": 0.1, "all methods": {"on_each_atom's_sign": {"agree": 2, "disagree": 0}, "on_each_pair's_order": {"agree": 1, "disagree": 0}}, "r²SCAN against HSE06": {"on_each_atom's_sign": {"agree": 2, "disagree": 0}, "on_each_pair's_order": {"agree": 1, "disagree": 0}, "mean_difference": 0.04, "mean_absolute_difference_as_percent_of_the_mean_size": 1.6, "mean_absolute_difference_in_changes_between_atoms_as_percent_of_their_mean_size": 2.4}, "PBEsol against HSE06": {"on_each_atom's_sign": {"agree": 2, "disagree": 0}, "on_each_pair's_order": {"agree": 1, "disagree": 0}, "mean_difference": 0.16, "mean_absolute_difference_as_percent_of_the_mean_size": 6.4, "mean_absolute_difference_in_changes_between_atoms_as_percent_of_their_mean_size": 8.4}}, "median minutes for one hole on 32 CPUs, with each functional starting from the last one's orbitals": {"PBEsol": 4.9, "r²SCAN": 5.8, "HSE06": 21.1}, "run_times": ["single points of the ground state in VASP, in PBEsol, then r²SCAN, then HSE06, 2 runs (258 atoms): 2,171 to 2,260 s each on 32 vCPUs (AMD EPYC, Intel Xeon).", "single points with a core hole in VASP, in PBEsol, then r²SCAN, then HSE06, 12 runs (258 atoms): 1,128 to 2,900 s each on 32 vCPUs (AMD EPYC, Intel Xeon)."]}